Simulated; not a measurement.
{"formula": "CoP2O7", "space_group": "P2_1", "property": "effective masses", "method": {"name": "r²SCAN+U without spin–orbit coupling or phonons, as the bare bands' conductivity masses, averaged over each edge's carriers at 300 K", "program": "The DFT code and BoltzTraP2 26.3.1", "known_error": "We have no test on magnets or on bands as narrow as its electrons' and holes', whose masses depend strongly on the functional and the U, and whose real carriers often hop as small polarons."}, "notes": ["A carrier's mass is the harmonic mean over directions.", "The distance to the next band is the least at one k-point, among the states within 0.1 eV of the edge.", "The moments are held in their order, which a real crystal may have lost at 300 K. Another order, even of nearly the same energy, can halve or double a heavy mass.", "Values are capped at 50 mₑ. A heavier mass is only rough, and the interpolation's noise can make it far too light.", "These masses can depend strongly on the U, and with the same U two codes differed by a quarter in one of our tests. Real carriers in such a crystal may hop as small polarons, which are left out.", "The remaining notes are on the crystal's structure and ground state.", "In our tests on oxides, the gap in r²SCAN with a U missed measured ones by 0.5 eV on average, and was about as often too wide as too narrow.", "r²SCAN+U can choose the wrong magnetic order, or give one to a crystal that really has none."], "caution": "Some of these results are doubtful; see the notes after them.", "structure": {"cell": {"a": 4.627, "b": 7.653, "c": 6.765, "beta": 106.16}, "sites": [["Co", "2a", 0.222, 0, 0.2274], ["P", "2a", 0.2237, 0.7332, 0.6017], ["P", "2a", 0.389, 0.3194, 1.0058], ["O", "2a", -0.0541, 0.6902, 0.6729], ["O", "2a", 0.1464, 0.458, 0.9602], ["O", "2a", 0.1145, 0.8352, 0.4049], ["O", "2a", 0.2838, 0.1322, 0.0094], ["O", "2a", 0.4202, 0.8669, 0.7663], ["O", "2a", 0.4148, 0.5707, 0.5906], ["O", "2a", 0.405, 0.8163, 0.1375]], "relaxed_in": "r²SCAN+U (U = 2.3 eV on Co)", "starting_structure": "a calculated one from the Alexandria database"}, "values": {"electron_mass_mₑ": 20, "electron_masses_by_direction_mₑ": {"along a": 7.8, "along b": 45, "normal to the ab plane": "over 50"}, "electron_density_of_states_mass_mₑ": 15, "effective_density_of_conduction_states_at_300_K_per_cm3": 1.4e+21, "distance_to_the_next_conduction_band_of_its_spin_eV": 0.0, "hole_mass_mₑ": 14, "hole_masses_by_direction_mₑ": {"along a": 6.6, "along b": 22, "normal to the ab plane": "over 50"}, "hole_density_of_states_mass_mₑ": 12, "effective_density_of_valence_states_at_300_K_per_cm3": 1.1e+21, "distance_to_the_next_valence_band_of_its_spin_eV": 0.0}, "ground_state": {"method": "r²SCAN+U", "program": "dft", "energy_above_hull_meV_per_atom": 127, "magnetic_order": "antiferromagnetic", "kind_of_order_is_decided_in_this_method": false}, "notes_on_the_results": {"notes": ["Electrons: 7.82 mₑ along a, 45.2 along b and 300 normal to the ab plane, with a harmonic mean of 19.6. Their density-of-states mass, with all bands and valleys, is 14.8 mₑ. At the edge's own wavevector, the next band of its spin lies 0.03 eV higher. Among the states within 0.1 eV of the edge, that vertical distance falls to zero.", "Holes: 6.57 mₑ along a, 21.8 along b and 93 normal to the ab plane, with a harmonic mean of 14.4. Their density-of-states mass, with all bands and valleys, is 12.2 mₑ. At the edge's own wavevector, the next band of its spin lies 0.05 eV lower. Among the states within 0.1 eV of the edge, that vertical distance falls to zero.", "The gap of these bands, 1.32 eV, is well under HSE06's, 2.43, but HSE06 can overstate the gaps of such compounds, so either may be the nearer.", "The magnetic cell is twice as large as the crystal's primitive cell. That folds the bands, so the next band can be the same one, brought from another wavevector.", "The remaining notes are on the crystal's structure and ground state.", "In r²SCAN+U, the closest state found with a higher spin on all of its Co lies 35 meV per such Co above the ground state. The balance between spin states depends strongly on the U, so the real crystal may be in another.", "A state with higher spins lies so close that the kind of order isn't decided.", "Its competing phases had fewer starts in their searches, so one with Co may have a lower state too, which would raise the energy above the hull."]}, "run_times": {"this_property": ["r²SCAN+U single point with band energies, 8 runs (40 atoms, 90 k-points, spin-polarised): from 42 s (bands at 1 k-point) to 5.0 min (bands at 183 k-points) on 16 vCPUs (Intel Xeon), summing to 22 min.", "BoltzTraP2, band interpolation and Boltzmann transport (40 atoms, 28 bands, 211 irreducible k-points): 16 s on 4 vCPUs (AMD EPYC).", "Together these used 5.8 vCPU-hours."]}}